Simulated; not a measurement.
{"formula": "Sc2In4O9", "space_group": "P-3c1", "property": "point defect", "of": {"defect": "N on O's site", "site": ["O", "12g", 0.0359, 0.3604, 0.9161]}, "method": {"name": "HSE06 supercell at one k-point, with the atoms held where r²SCAN left them after a search in PBEsol, and corrected for its size", "program": "VASP 6.6.1, with our DFT code for the band gap and the permittivities, and pydefect 0.10.1 for the correction", "known_error": "Only two deep acceptors' levels were checked, which were 0.06 and 0.13 eV deeper than measured."}, "notes": ["The remaining notes are on the crystal's structure and ground state.", "The gap in r²SCAN is typically 20 to 30% too narrow, by our tests."], "caution": "Some of these results are doubtful; see the notes after them.", "structure": {"cell": {"a": 5.441, "c": 14.524}, "sites": [["Sc", "4c", 0, 0, 0.1448], ["In", "4d", "1/3", "2/3", 0.0233], ["In", "4d", "1/3", "2/3", 0.3096], ["O", "6f", 0.2903, 0, 0.25], ["O", "12g", 0.0359, 0.3604, 0.9161]], "relaxed_in": "r²SCAN", "starting_structure": "a calculated one from the Alexandria database"}, "values": {"host_band_gap_eV": 4.01, "stable_charges": [3, 0, -1], "further_charges_may_be_stable": true, "transition_levels": [{"charges": "+3/0", "above_valence_band_eV": 1.34, "below_conduction_band_eV": 2.67}, {"charges": "0/-1", "above_valence_band_eV": 2.14, "below_conduction_band_eV": 1.87}]}, "ground_state": {"method": "r²SCAN", "program": "our DFT code", "energy_above_hull_meV_per_atom": 41, "magnetic_order": "none"}, "notes_on_the_results": {"notes": ["Charges from +3 to −1 were calculated, in a supercell of 120 atoms whose images lie 10.9 Å apart. There, at one mean-value k-point, away from Γ, VASP relaxed 20 defect structures with PBEsol, and then, with r²SCAN, the best at each charge that the defect held. A relaxation stops, often at its first step in the second functional, once it is predicted to gain under 4 meV more in the first or 8 meV in the second, and that gain is counted. One that runs out of steps may have up to 50 meV left. The size correction (after Kumagai and Oba) uses a static permittivity of 13.3 to 15.8 by axis. Of two sites it is on the one that is lowest at a charge of −1, by 0.05 eV in PBEsol. Its other charges were started only there, and on another site its levels may differ.", "VASP then ran HSE06 on five of the defect's structures and on the perfect cell, with the atoms held. Those are the states that were stable in r²SCAN or might become so, and the hybrid hasn't tested any other charge. The valence-band top is the perfect cell's highest level, moved by r²SCAN's step from its k-point to the true top, and the gap of 4.0 eV is HSE06's by our DFT code.", "As the Fermi level rises through the gap, the defect's charge goes from +3 to 0, then −1. (+3/0) lies 1.34 eV above the valence-band top and 2.67 eV below the conduction-band bottom. It takes more than one electron at once (negative U), and there the charge +2 lies 1.77 eV higher and +1 lies 0.21 eV higher. (0/−1) lies 2.14 eV above the valence-band top and 1.87 eV below the conduction-band bottom.", "Counting from the valence-band top, the study from r²SCAN's energies, in the same gap, has (+3/0) at 1.21 eV; (0/−1) at 2.17 eV.", "At a charge of −1, it has 1 Sc at 2.04 Å and 3 In at 2.09 to 2.18 Å, where O had 1 Sc at 2.07 Å and 3 In at 2.13 to 2.26 Å. At a charge of 0, with one unpaired electron and 79% of the atoms' spin on one N, it has 3 In at 2.13 to 2.30 Å and 1 Sc at 2.15 Å, where O had 1 Sc at 2.07 Å and 3 In at 2.13 to 2.26 Å. At a charge of +3, it has 2 O at 1.46 to 1.48 Å, where O had 1 Sc at 2.07 Å and 3 In at 2.13 to 2.26 Å (of which 1 Sc is now 2.32 Å away and 3 In are now 2.34 to 4.26 Å away), and lies 1.9 Å off the site.", "No charge more positive than +3 was calculated, though it may reach one, so a level may be missing. Only the nearest neighbours are listed, so longer bonds may be left out.", "HSE06 often makes so wide a gap too narrow, by a few tenths of an eV or, in the widest, by over 2 eV, so levels may lie further from one edge or both than is given, and one just inside the true gap may be missed."]}, "run_times": {"this_property": ["Our DFT code, r²SCAN single point (30 atoms, 36 k-points): 14 s on 4 vCPUs (Intel Xeon).", "Our DFT code, HSE06 single point with band energies (30 atoms, 36 k-points, bands at 2 k-points): 3.5 min on 16 vCPUs (Intel Xeon).", "Our DFT code, r²SCAN single point with band energies (30 atoms, 54 k-points, bands at 4 k-points): 11 s on 4 vCPUs (Intel Xeon 6975P-C).", "Our DFT code, r²SCAN DFPT Γ-point phonons, permittivity and Born charges with their ground state (30 atoms, 36 k-points, further k-points of its own for the field's response): 2.0 min on 16 vCPUs (Intel Xeon).", "pydefect, finite-size charge corrections, 26 runs: 2 to 3 s each on 4 vCPUs, summing to 63 s.", "Its runs, timed or not, include those on the perfect crystal, and the semilocal search for the defect's structures."]}}